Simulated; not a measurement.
{"material": "amorphous Ta₅₈Pb₃₆Nb₆ oxide", "nominal_atomic_percent": {"Nb": 2.03, "O": 66.22, "Pb": 12.16, "Ta": 19.59}, "how_its_cells_were_made": "The learned potential PET-MAD-S 1.6 cooled 6 melts of about 102 atoms (starting temperature 4200 to 4500 K) at 91 to 99 K/ps, with its pressure corrected to DFT's, to 45% of their starting temperature, and then to 300 K in a few ps. VASP, in r²SCAN+rVV10 without spin, then relaxed each glass's atoms and volume at 0 K. Springs kept the hot anions from pairing. So fast a quench leaves more disorder than a real glass has, and the composition may really crystallise or unmix.", "cell": "Number 1 of 6. One cell's values scatter about the glass's.", "atoms_in_the_cell": {"Nb": 2, "O": 67, "Pb": 12, "Ta": 20}, "structure": {"method": "A learned potential's quench, last relaxed in r²SCAN+rVV10 by our DFT code.", "cubic_cell_side_angstrom": 11.606, "positions_angstrom": {"Nb": [[2.39, 10.1, 7.67], [2.99, 6.77, 8.76]], "O": [[1.22, 6.03, 3.98], [3.39, 8.73, 8.65], [10.8, 1.97, 6.01], [9.5, 11.4, 10.26], [0.28, 10.11, 3.4], [2.36, 9.39, 5.99], [11.07, 6.3, 10.06], [10.21, 8.11, 8.27], [9.48, 4.77, 0.07], [2.56, 2.51, 10.27], [2.94, 4.99, 0.28], [9.88, 6.6, 2.97], [4.9, 4.17, 9.12], [1.63, 7.43, 10.59], [2.15, 0.22, 1.96], [8.99, 9.21, 3.48], [1.06, 3.45, 5.12], [0.92, 1.24, 4.15], [10.83, 9.32, 10.75], [0.21, 3.97, 10.92], [1.79, 2.75, 7.63], [11.28, 11.55, 0.78], [1.84, 11.09, 11.02], [9.09, 2.83, 9.95], [4.8, 11.39, 1.95], [0.45, 6.15, 1.22], [1.93, 5.1, 9.33], [4.52, 11.48, 10.89], [6.48, 9.81, 4.23], [7.77, 0.49, 2.73], [4.88, 7.53, 4.93], [3.67, 11.32, 7.98], [6.92, 4.51, 3.67], [7.3, 0.53, 5.37], [4.47, 4.83, 4.66], [1.22, 7.48, 7.99], [5.04, 2.8, 11.5], [1.21, 0.05, 6.78], [3.43, 9.12, 0.86], [10.49, 4.58, 4.47], [11.05, 4.04, 8.46], [8.34, 8.77, 6.09], [7.88, 3.0, 1.62], [7.88, 8.84, 9.0], [6.63, 7.11, 7.18], [0.09, 1.31, 9.67], [8.63, 5.79, 8.85], [3.77, 6.09, 7.3], [8.87, 2.55, 4.5], [3.33, 1.81, 5.39], [0.73, 9.98, 8.9], [9.3, 6.44, 6.21], [0.04, 3.64, 2.45], [7.32, 7.06, 4.33], [6.95, 0.64, 9.42], [8.7, 7.71, 11.44], [5.54, 2.11, 3.47], [4.22, 6.62, 10.17], [8.16, 2.32, 7.51], [11.09, 8.0, 5.01], [9.66, 11.35, 5.0], [10.48, 1.38, 2.86], [9.39, 0.13, 7.62], [5.01, 6.47, 2.22], [5.57, 9.74, 6.79], [7.32, 10.09, 11.54], [6.18, 5.42, 11.5]], "Pb": [[0.17, 5.38, 6.38], [5.6, 4.85, 7.11], [5.26, 7.82, 0.33], [8.03, 5.98, 1.19], [4.49, 1.71, 9.29], [10.91, 10.07, 6.44], [4.76, 0.05, 4.27], [5.5, 9.94, 9.04], [3.34, 3.3, 3.55], [6.45, 0.7, 0.54], [1.78, 8.4, 4.02], [10.0, 2.51, 0.72]], "Ta": [[11.47, 5.49, 2.92], [1.61, 1.74, 6.03], [1.3, 5.61, 11.22], [9.33, 7.62, 4.51], [8.64, 1.15, 9.11], [4.69, 4.52, 10.95], [5.64, 6.06, 3.86], [0.07, 11.18, 10.56], [3.41, 10.93, 0.71], [10.98, 2.73, 4.19], [0.11, 8.04, 9.44], [7.31, 2.72, 3.32], [0.39, 0.11, 2.61], [8.49, 7.33, 7.68], [1.06, 2.97, 9.38], [8.7, 9.33, 10.64], [9.87, 4.71, 9.81], [8.1, 10.83, 4.0], [6.3, 8.5, 5.71], [8.9, 1.31, 6.13]]}}, "density": {"method": "The volume that VASP's r²SCAN+rVV10 gave after the learned potential's quench.", "known_error": "It was 4% from the measured density (root mean square) in 45 oxide glasses and dense films.", "g_per_cm3": 7.82}, "thermal_conductivity": {"method": "Calculated by the harmonic theory of Allen and Feldman, in r²SCAN+rVV10 without spin, by our plane-wave PAW DFT code. That relaxed the cell's atoms again at its volume, to 0.003 eV/Å, and found its force constants by perturbation theory, at 500 eV and Γ. They were interpolated to 4×4×4 wavevectors, with the long-ranged forces of the Born charges. A mode's diffusivity sums its couplings to the others by the heat flux, and we gave that sum's delta function a Gaussian's standard deviation of 0.93 meV, which is four spacings of the lower half of the modes. The modes have Bose–Einstein statistics, and the structure is frozen at every temperature. Anharmonicity, the long free paths of sound waves, any electrons' heat and a film's interfaces are left out.", "known_error": "It usually reads low, and it failed its check on films. For about 55 bulk oxide glasses at room temperature, it gave a median 0.8 of the measured value, and 0.65 to 1.1 for eight in ten. About a quarter of those were measured as diffusivities, which we multiplied by our own heat capacities. For 19 oxide and nitride films the median was 0.8 too, but that range was 0.5 to 1.6, and it predicted the changes between one laboratory's films no better than assuming none. In–Zn and In–Ga–Zn oxides read 0.45 to 0.75, and no oxide of Hf or Zr could be checked. Other temperatures are nearly unchecked, and the cold values can be much lower still, as Si₃N₄'s was at 100 K.", "at_300_k_w_per_m_k": 0.488, "along_x_y_and_z_at_300_k_w_per_m_k": [0.467, 0.52, 0.476], "by_temperature_w_per_m_k": {"100 K": 0.271, "150 K": 0.351, "200 K": 0.41, "250 K": 0.454, "300 K": 0.488, "400 K": 0.531, "500 K": 0.557, "600 K": 0.572}}, "dielectric_response": {"method": "Perturbation theory in r²SCAN+rVV10 by our DFT code, on a shifted 2×2×2 mesh, with the ions' part from the harmonic modes at Γ. One soft mode can dominate that part in a cell.", "known_error": "These weren't themselves checked against measurements. In 356 oxide cells both constants were a median 2% above those of a method in VASP, whose static constant erred by about 25% against measured oxides. That one was 1.6 to 1.8 times too high for five of nine films with much La or Zr, and only 0.4 to 0.6 of the four highest measured constants, those of Nb₂O₅, SrTa₂O₆, LaLuO₃ and a bismuth borate.", "electronic_dielectric_constant": 4.39, "static_dielectric_constant": 21.7, "mean_born_charges_e": {"Nb": 5.57, "O": -2.47, "Pb": 3.36, "Ta": 5.72}}, "run_times": ["r²SCAN+rVV10 relaxation, perturbation theory with a field and Allen–Feldman sums in our DFT code (101 atoms): 884 s on 16 vCPUs (AMD EPYC)."]}